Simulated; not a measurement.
{"formula": "Ca3Al2Si2", "space_group": "Immm", "property": "relaxed structure and formation energy", "method": {"name": "r²SCAN", "program": "dft", "known_error": "On alloys and other crystals with few anions or none in our tests, it missed measured formation enthalpies by 0.05 eV per atom and volumes by 1.5% on average."}, "notes": ["A learned potential took the relaxation's first steps, and DFT finished it. No distortion of lower symmetry was looked for, except any that an order of spins or orbitals brings, so the crystal may be unstable against one.", "The hull is built from a list of measured and predicted phases of these elements, in the same method. Most of those were relaxed by a learned potential and then loosely by DFT, which in a few left the potential's cell as it was.", "The states at the Fermi level are averaged over about 0.1 eV.", "A label such as Ca1 counts that element's sites, in the structure's order.", "The formation energy is relative to fcc Ca, fcc Al and diamond Si.", "Our list of phases has no other structure of this formula, so none was compared."], "structure": {"cell": {"a": 4.084, "b": 4.547, "c": 18.458}, "sites": [["Ca", "2a", 0, 0, 0], ["Ca", "4j", 0.5, 0, 0.1863], ["Al", "4i", 0, 0, 0.4315], ["Si", "4j", 0.5, 0, 0.3562]], "relaxed_in": "r²SCAN", "before_relaxation": {"source": "a measured one from the Crystallography Open Database", "space_group": "Immm", "cell": {"a": 4, "b": 4.576, "c": 18.24}, "sites": [["Ca", "2a", 0, 0, 0], ["Ca", "4j", 0.5, 0, 0.1858], ["Al", "4i", 0, 0, 0.4323], ["Si", "4j", 0.5, 0, 0.3563]]}}, "values": {"formation_energy_eV_per_atom": -0.497, "energy_above_hull_meV_per_atom": 6, "cohesive_energy_eV_per_atom": 3.75, "band_gap_eV": 0.0, "states_at_fermi_level_per_eV_per_atom": 0.24, "unenhanced_sommerfeld_coefficient_mJ_per_K2_per_mol_of_atoms": 0.58, "density_g_per_cm3": 2.23, "volume_Å3_per_atom": 24.48, "magnetic_order": "none", "dimensions_of_bonding": 3, "is_polar": false, "nearest_neighbours_Å": {"Al–Si": 2.47, "Ca–Si": 3.14, "Ca–Al": 3.15}, "neighbours": {"Ca1": "8 Al at 3.31 Å, 4 Si at 3.50 Å and 6 Ca (4 at 4.00 and 2 at 4.08 Å)", "Ca2": "5 Si (1 at 3.14 and 4 at 3.16 Å), 2 Al at 3.15 Å and 8 Ca (4 at 3.86, 2 at 4.00 and 2 at 4.08 Å)", "Al": "2 Si at 2.47 Å, 1 Al at 2.53 Å and 6 Ca (2 at 3.15 and 4 at 3.31 Å)", "Si": "2 Al at 2.47 Å (112° apart) and 7 Ca (1 at 3.14, 4 at 3.16 and 2 at 3.50 Å)"}, "lowest_mixture_of_other_formulas": [{"formula": "CaSi", "space_group": "Cmcm", "share_of_atoms": 0.571, "formation_energy_eV_per_atom": -0.609, "structure_is_from": "the Materials Project"}, {"formula": "CaAl2", "space_group": "Fd-3m", "share_of_atoms": 0.429, "formation_energy_eV_per_atom": -0.363, "structure_is_from": "the Materials Project"}], "energy_above_that_mixture_meV_per_atom": 6}, "measured": ["Measured at an unlisted temperature: a = 4.000 Å, b = 4.576 Å and c = 18.240 Å (Zeitschrift für Naturforschung B 32, 1349, 1977; COD 7221267). The relaxed volume is 2.7% larger. In the measured cell, the relaxed fractional coordinates put every atom within 0.02 Å of its measured place.", "Measured: volume 23.85 Å³/atom (diffraction)."], "notes_on_the_results": {"notes": ["The relaxed crystal is itself among the listed phases, one from the Materials Project, and the Materials Project or the COD lists a sample in its space group.", "No moments survive from a start with parallel spins.", "Its electrons could fill whole bands, but these overlap the next by at least 1.52 eV."]}, "run_times": {"relaxation_and_ground_state": ["r²SCAN single point, 4 runs (7 atoms): from 3 s (240 k-points, light settings) to 10 s (64 k-points, spin-polarised) on 4 vCPUs, summing to 28 s.", "r²SCAN relaxation (7 atoms, 243 k-points, 4 steps): 16 s on 4 vCPUs (AMD EPYC).", "r²SCAN single point with band energies (7 atoms, 320 k-points, bands at 239 k-points): 17 s on 4 vCPUs (AMD EPYC).", "Together these used 4.1 vCPU-minutes."]}}